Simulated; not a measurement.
{"formula": "V5MoAl2", "space_group": "I4/mmm", "property": "Bader charges", "method": {"name": "r²SCAN, with Bader's analysis of the density", "program": "our DFT code", "known_error": "In our tests on over 100 crystals, our DFT code's and VASP's mean charges of an element differed by 0.01 e in the median, and by about 0.3 e at most, in perchlorates, where our DFT code's match a calculation with all the electrons."}, "notes": ["A Bader charge is not an oxidation state: in a salt it's usually smaller, and in an alloy it also counts how the atoms share the space.", "Our own script averages the atoms' charges, and gives any maximum of the density on a bond between two like atoms of a non-metal or metalloid to those atoms.", "Electrons between the atoms, as in an electride, count as an atom's unless the density has a maximum there.", "The remaining notes are on the crystal's structure and ground state.", "r²SCAN can give a metal moments that are too large, or that the real one lacks, and can choose the wrong order."], "structure": {"cell": {"a": 4.394, "c": 11.832}, "sites": [["V", "2a", 0, 0, 0], ["V", "8g", 0, 0.5, 0.1171], ["Mo", "2b", 0, 0, 0.5], ["Al", "4e", 0, 0, 0.2494]], "relaxed_in": "r²SCAN", "starting_structure": "a calculated one from the Alexandria database"}, "values": {"mean_charges_e": {"V": 0.3, "Mo": -1.05, "Al": -0.22}, "mean_basin_volumes_Å3": {"V": 12.8, "Mo": 19.2, "Al": 15.4}}, "ground_state": {"method": "r²SCAN", "program": "our DFT code", "energy_above_hull_meV_per_atom": 64, "magnetic_order": "antiferromagnetic"}, "run_times": {"this_property": ["Our DFT code, r²SCAN single point with Bader charges (8 atoms, 864 k-points, spin-polarised): 2.9 min on 4 vCPUs (Intel Xeon)."]}}